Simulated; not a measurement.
{"formula": "Mg4CdS5", "space_group": "I-4m2", "property": "point defect", "of": {"defect": "interstitial S"}, "method": {"name": "r²SCAN supercell at one k-point, searched from several starting structures in PBEsol, corrected for its size, and set against HSE06's band edges", "program": "VASP 6.6.1, with our DFT code for the band edges and the permittivity, and pydefect 0.10.1 for the correction", "known_error": "This sort of defect wasn't checked systematically, but donors' levels deeper than 0.1 eV were 0.4 eV from measured ones on average, and anion vacancies' 0.6 eV; formation energies were 0.5 eV off for Schottky and Frenkel pairs, nearly all in halides, and a like calculation of neutral oxygen vacancies was 0.8 eV off."}, "notes": ["Charges from +4 to −2 were calculated, in a supercell of 90 atoms whose images lie 12.1 Å apart. There, at one mean-value k-point, away from Γ, VASP relaxed 25 defect structures with PBEsol, and then, with r²SCAN, the best at each charge that the defect held. A relaxation stops, often at its first step in the second functional, once it is predicted to gain under 4 meV more in the first or 8 meV in the second, and that gain is counted. One that runs out of steps may have up to 50 meV left. The size correction (after Kumagai and Oba) uses a static permittivity of 6.7 to 6.8 by axis.", "The remaining notes are on the crystal's structure and ground state.", "The gap in r²SCAN is typically 20 to 30% too narrow, by our tests."], "caution": "Some of these results are doubtful; see the notes after them.", "structure": {"cell": {"a": 4.037, "c": 28.479}, "sites": [["Mg", "4e", 0, 0, 0.2009], ["Mg", "4e", 0, 0, 0.3974], ["Cd", "2a", 0, 0, 0], ["S", "2c", 0, 0.5, 0.25], ["S", "4f", 0, 0.5, 0.054], ["S", "4f", 0, 0.5, 0.6518]], "relaxed_in": "r²SCAN", "starting_structure": "a calculated one, made by putting other elements into a structure from the Materials Project or the Crystallography Open Database and relaxing it with the learned potential PET-OMat"}, "values": {"host_band_gap_eV": 3.74, "stable_charges": [2, 1, 0, -2], "transition_levels": [{"charges": "+2/+1", "above_valence_band_eV": 0.19, "below_conduction_band_eV": 3.55}, {"charges": "+1/0", "above_valence_band_eV": 0.72, "below_conduction_band_eV": 3.02}, {"charges": "0/-2", "above_valence_band_eV": 3.39, "below_conduction_band_eV": 0.35}], "formation_energy_with_fermi_level_at_valence_band_top_eV": {"+3": 1.1, "+2": 0.66, "+1": 0.84, "0": 1.56, "-1": 5.47, "-2": 8.34}, "formation_energy_with_fermi_level_in_mid_gap_eV": 1.56, "growth_for_these_energies": {"favours_the_defect": "most", "chemical_potentials_from_elements_at_0_K_eV": {"S": 0.0}, "in_equilibrium_with": ["the phases into which the crystal would decompose, in its place", "elemental S"]}, "opposite_growth": {"chemical_potentials_from_elements_at_0_K_eV": {"S": -1.62}, "in_equilibrium_with": ["the phases into which the crystal would decompose, in its place", "elemental Cd", "solid CdS from the Materials Project"], "adds_to_formation_energy_eV": 1.62}, "unpaired_electrons": {"+2": null, "+1": 1, "0": 0, "-2": 0}, "capture_of_a_carrier": {"charge_before": 1, "captures": "electron", "zero_phonon_line_eV": 3.02, "relaxation_energy_eV": 0.46, "mean_phonon_energy_meV": 39, "huang_rhys_factor": 11.7, "classical_barrier_to_nonradiative_capture_eV": 3.57, "emission_peak_if_radiative_eV": 2.56, "emission_width_at_300_K_eV": 0.4}}, "ground_state": {"method": "r²SCAN", "program": "our DFT code", "energy_above_hull_meV_per_atom": 27, "magnetic_order": "none"}, "notes_on_the_results": {"notes": ["Aligned by the mean electrostatic potential, HSE06's valence-band top lies 0.43 eV below r²SCAN's, and its conduction-band bottom 0.06 eV above r²SCAN's, whose gap is 3.25 eV with the supercell's settings. Unless it is said below, a deep level stays put while those edges move, so its depth changes by that edge's shift.", "The level (0/−2) takes more than one electron at once (negative U), and there the charge −1 lies 0.52 eV higher.", "At a charge of −2, it has 2 Mg at 2.37 Å and 2 Cd at 2.43 Å. At a charge of 0, it has 1 S at 2.11 Å and 1 Cd at 2.50 Å, and one S atom has moved 1.1 Å away from it. At a charge of +1, with one unpaired electron and 64% of the atoms' spin on two S, it has 1 S at 2.03 Å, and one S atom has moved 1.0 Å away from it. At a charge of +2, it has 2 S at 2.10 Å, and one Cd atom has moved 0.7 Å away from it.", "These energies put the crystal 27 meV per atom above its competing phases of other formulas, which is within the functional's error, so it is taken as level with them, which narrows the chemical potentials' range or fixes them.", "At a charge of +1 the defect can capture an electron from the conduction-band bottom, which frees 3.02 eV. The atoms then move, by 2.2 amu^½ Å in mass-weighted distance, and give 0.46 eV to phonons, so the emission peaks at 2.56 eV. Of that relaxation, 0.15 eV is the correction for the cell's size, mostly for the ions' polarisation beyond it. The motion and its forces are only those within the cell. By the forces that set off that motion, the phonons' mean energy is 39 meV, and so the Huang–Rhys factor is 12. That makes the band 0.32 eV wide at half its height in the cold, and 0.40 eV at 300 K. The two states' parabolas cross 3.6 eV up, which is the classical barrier to capture without light. Any error in HSE06's gap passes into these energies. Stiff modes rule the phonons' mean energy, so the Huang–Rhys factor is a lower bound. In our tests in GaN, this method's emission peaks were 0.15 to 0.9 eV too low.", "The spin isn't settled, since with two unpaired electrons the charge of +2 lies only about 0.15 eV higher than with none. That near the valence-band top, and at so high a charge, (+2/+1) may not lie in the gap at all, given the error of the correction for the cell's size.", "With the Fermi level at the valence-band top, the formation energy is 2.40 eV at a charge of +4. By these runs that charge is never stable, and in a larger cell the defect may not keep it.", "At a charge of +3, where it isn't stable, the last carriers may be the band's own, which only so small a cell holds near the defect. The size correction reaches 2.2 eV, so the energy at a charge of +3 is less sure. The level (+2/+1) lies inside r²SCAN's own valence band, and would leave the gap if it moved with that edge to HSE06's. Each charge's spin was chosen at a k-point that splits degenerate levels, and in PBEsol unless another came close there, so a higher one may be the true one. Only its likeliest places were calculated, so a lower one may have been missed. Only the nearest neighbours are listed, so longer bonds may be left out. HSE06 often makes so wide a gap too narrow, by a few tenths of an eV or, in the widest, by over 2 eV, so levels may lie further from one edge or both than is given, and one just inside the true gap may be missed. The edges' error also passes into the formation energies of charged states, and of those with a shallow or localised carrier.", "The remaining notes are on the crystal's structure and ground state.", "Another structure of this formula, one from Alexandria in space group P3m1, lies 6 meV per atom below the crystal."]}, "run_times": {"this_property": ["Our DFT code, r²SCAN single point (10 atoms, 49 k-points): 7 s on 4 vCPUs (AMD EPYC).", "Our DFT code, HSE06 single point (10 atoms, 25 k-points): 17 s on 16 vCPUs (AMD EPYC).", "Our DFT code, r²SCAN single point with band energies (10 atoms, 81 k-points, bands at 4 k-points): 8 s on 4 vCPUs (AMD EPYC).", "Our DFT code, r²SCAN DFPT Γ-point phonons, permittivity and Born charges with their ground state (10 atoms, 49 k-points, further k-points of its own for the field's response): 24 s on 16 vCPUs (AMD EPYC).", "pydefect, finite-size charge corrections, 28 runs: 2 to 4 s each on 4 vCPUs, summing to 73 s.", "Its runs, timed or not, include those on the perfect crystal, and any on an element, but not those behind its hull of competing phases."]}}